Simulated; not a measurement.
{"formula": "HgGeF3", "space_group": "P-1", "property": "spin–orbit splittings at the band edges", "method": {"name": "r²SCAN with spin–orbit coupling", "program": "dft", "known_error": "In our tests on 11 semiconductors with no atom heavier than tellurium, r²SCAN's split-off energies were typically 5% under the measured ones (in Carrier and Wei, arXiv:cond-mat/0403409), while its gaps are usually too narrow, and its spin splittings have had only one test against measurement (Sakano et al., arXiv:1205.3005)."}, "notes": ["The bands, and so the gap, were made self-consistent with spin–orbit coupling, with no atom moved.", "The crystal has an inversion, which with time reversal keeps every level twofold, so no band's spins are split.", "Coordinates of k are in the reciprocal axes of the conventional cell.", "The remaining notes are on the crystal's structure and ground state.", "The gap of a halide in r²SCAN+rVV10 is typically 25 to 35% too narrow, by our tests.", "With spin–orbit coupling a gap in r²SCAN+rVV10 is usually too narrow, so it needn't be nearer the real one than the gap without."], "caution": "The crystal's structure or ground state is in some doubt; see the notes after the results.", "structure": {"cell": {"a": 6.062, "b": 6.607, "c": 5.801, "alpha": 75.94, "beta": 59.71, "gamma": 68.51}, "sites": [["Hg", "1a", 0, 0, 0], ["Hg", "1b", 0, 0, 0.5], ["Ge", "2i", 0.2578, 0.2711, 0.2649], ["F", "2i", 0.0882, 0.5453, 0.2332], ["F", "2i", 0.4775, 0.2325, -0.074], ["F", "2i", 0.5297, 0.7184, 0.6237]], "relaxed_in": "r²SCAN+rVV10", "starting_structure": "a calculated one from the Alexandria database"}, "values": {"r²SCAN_gap_without_the_coupling_eV": 1.2, "r²SCAN_gap_with_the_coupling_eV": 1.03, "valence_top_at": "Γ", "conduction_bottom_at": "zone-boundary point k = (0.5, 0, 0)", "valence_spin_splitting_meV": 0, "valence_spin_splitting_coefficient_α_eV_Å": 0, "conduction_spin_splitting_meV": 0, "conduction_spin_splitting_coefficient_α_eV_Å": 0}, "ground_state": {"method": "r²SCAN+rVV10", "program": "dft", "energy_above_hull_meV_per_atom": 58, "magnetic_order": "none"}, "notes_on_the_results": {"notes": ["Without the coupling, neither edge is a threefold level that lies clear of the other bands, so no split-off energy is given.", "The remaining notes are on the crystal's structure and ground state.", "The crystal's relaxation moved far from the starting structure."]}, "run_times": {"this_property": ["r²SCAN single point (10 atoms, 60 k-points): 12 s on 4 vCPUs (Intel Xeon).", "r²SCAN single point (10 atoms, 210 k-points): 11 s on 16 vCPUs (Intel Xeon).", "r²SCAN single point with band energies (10 atoms, 60 k-points, bands at 196 k-points): 15 s on 16 vCPUs (Intel Xeon).", "r²SCAN single point with band energies (10 atoms, 60 k-points, bands at 30 k-points): 11 s on 4 vCPUs (Intel Xeon).", "r²SCAN+SOC single point with band energies (10 atoms, 60 k-points, with a search for the band edges over many further k-points): 15 s on 16 vCPUs (Intel Xeon).", "Together these used 12 vCPU-minutes."]}}